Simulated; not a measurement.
{"material": "amorphous SiO₂/largely crystalline HfO₂ with an oxide layer of 75% Pa and 25% Nb", "family": "dipole layers between amorphous silica and largely crystalline hafnia", "design": {"dopant": "Nb", "codopant": "Pa", "share": 75}, "added_cations_1e14_per_cm2": {"Nb": 1.81, "Pa": 5.44}, "method": "Learned potentials made this structure. NEP89 quenched the two films, and PET-MAD relaxed them, and then, with every mass set to 25 u, melted the middle of the stack at 5000 K, held it at 3200 K for 4.5 ps, cooled it to 1400 K in 9 ps and then to 100 K, and relaxed it. r²SCAN at 500 eV (PAW, Γ point, dipole correction) then relaxed it for up to 12 steps, towards 0.12 eV/Å. Atoms tagged 0 stayed where the potentials put them, and those tagged 2 moved as one body. The undoped stacks' and crystalline oxides' values were calculated beforehand in the DFT code, with the same PAW files. A threshold shift is the vacuum step of a blank, which is the same stack with a layer of HfO₂, less this stack's.", "check_against_measurements": "This method missed its check: for six elements, differences between mean shifts were 0.32 V off, where 0.25 was allowed and predicting no change gives 0.44. That supports a large change's direction, and not its size. The other quantities are unchecked. No measured shift was compared for Nb. No measured shift was compared for Pa.", "limits": "There is no silicon channel, gate metal or fixed charge, and the layer was put at the interface by hand. The potentials have no explicit long-range electrostatics. PET-MAD's energies favour large dipoles more than r²SCAN's do, so it probably exaggerates differences between layers. The slab's free faces can set its gap. The melt's height is fixed by an assumed volume for each oxide, which the added thickness mostly repeats.", "note": "This is one small glass. Its step scatters from glass to glass by 0.6 to 1.2 V, depending on the layer, so only the mean of many is a prediction. A state's shares are as the DFT code divides it among the atoms, and another division would give other shares.", "zero_of_the_shifts": "The blank only adds HfO₂ to HfO₂, which should shift nothing, yet its vacuum step lies 0.26 ± 0.05 V from that of the stack with no layer, for an unknown cause. So the zero of these shifts is unsure by about that much, and those from the blank were mostly more negative than the measured ones. This layer's mean shift is negative from the blank and positive from the stack with no layer, so the calculation doesn't show which way it moves a threshold.", "threshold_shift_of_all_cells_V": {"mean": -0.155, "standard_error": 0.06, "cells": 128, "mean_from_the_stack_with_no_layer": 0.11}, "r2SCAN": {"vacuum_step_hafnia_less_silica_eV": -1.78, "slab_gap_eV": 3.0, "highest_filled_state_shares": {"O": 0.94, "Si": 0.0, "Hf": 0.04, "Pa": 0.02, "Nb": 0.0}, "lowest_empty_state_shares": {"O": 0.13, "Si": 0.0, "Hf": 0.02, "Pa": 0.84, "Nb": 0.0}, "threshold_shift_V": 0.689, "largest_force_left_eV_per_angstrom": 0.102, "dopants": {"Nb": {"effective_coordination_number": 4.63, "oxygen_bond_angstrom": 1.922, "share_of_its_oxygens_on_Si": 0.0, "share_of_its_oxygens_on_Hf": 0.8}, "Pa": {"effective_coordination_number": 5.91, "oxygen_bond_angstrom": 2.215, "share_of_its_oxygens_on_Si": 0.09, "share_of_its_oxygens_on_Hf": 0.84}}, "Si_O_Si_bridges": 45, "oxygens_on_one_Si": 6, "O_O_bonds": 0}, "structure_from_the_learned_potentials": {"cell_angstrom": [10.5, 10.5, 30.0], "elements": "O O O Si O O Si Si O O O O O O Si O O Si Si O O O Si O O Si Si Si Si O O O Si Si O O O O O O O O O Si O Si O O O O O O Si Si Si O Si O Si O Si O O Si O Si Si O O O O O O O Hf Hf O O O Hf O O O Hf O Hf Hf O O O O Hf O Hf O O Hf O Hf O Hf O O Hf O Hf O O O O O O Hf O O O O Hf Hf Hf O O O O O Hf O Hf O O O Hf Hf Hf O O Hf O Hf O O O O O O Pa O Pa O Nb Pa O Pa O O O O O O Pa O O O O O O O Nb Pa O O O", "tags": "0101010001001100011110011111000000101000011100110011001110000000111100112121111221111222211111112111122221221222211122112221111212112112212211211111111111111111111111111111", "positions_angstrom": [[1.491, 1.993, 8.886], [2.448, 3.976, 10.378], [9.067, 2.102, 5.38], [1.69, 1.343, 12.659], [9.126, 8.83, 7.538], [4.35, 3.149, 12.103], [10.117, 4.784, 8.262], [3.852, 3.66, 6.549], [1.049, 8.034, 7.604], [5.156, 8.735, 10.19], [8.272, 7.332, 5.537], [5.706, 0.946, 8.107], [7.411, 2.358, 9.566], [0.25, 10.174, 9.06], [5.2, 6.271, 7.164], [8.322, 10.027, 5.342], [3.523, 3.583, 8.109], [0.524, 1.056, 9.834], [2.909, 3.931, 11.931], [1.96, 4.732, 17.07], [7.819, 2.306, 19.035], [2.605, 4.09, 5.637], [10.39, 8.672, 8.54], [1.185, 0.713, 11.273], [6.55, 5.671, 12.747], [8.692, 3.126, 10.268], [6.186, 9.691, 11.012], [8.111, 5.187, 12.508], [1.323, 4.971, 6.011], [8.034, 4.657, 5.734], [4.728, 7.453, 6.158], [4.507, 6.543, 8.611], [7.152, 0.854, 8.858], [3.943, 8.838, 6.453], [2.905, 7.47, 10.355], [4.949, 4.838, 6.459], [9.65, 4.421, 9.762], [9.481, 3.463, 7.558], [6.614, 1.457, 5.661], [8.233, 0.871, 7.639], [0.058, 4.29, 5.272], [7.308, 10.13, 9.886], [8.228, 0.545, 14.212], [4.039, 7.948, 9.308], [1.112, 4.947, 7.639], [1.286, 8.006, 5.992], [9.732, 1.888, 10.31], [3.712, 1.698, 10.103], [4.82, 10.1, 6.027], [6.773, 6.34, 7.425], [3.646, 6.252, 15.293], [10.184, 7.732, 9.845], [9.26, 3.594, 5.94], [5.319, 1.043, 6.517], [2.817, 2.811, 9.32], [3.77, 7.789, 12.83], [4.327, 1.585, 11.611], [9.29, 6.03, 7.622], [9.034, 8.709, 5.913], [0.013, 8.662, 5.264], [8.076, 6.075, 6.541], [2.578, 8.879, 5.603], [1.52, 6.485, 5.514], [8.101, 0.973, 6.016], [6.78, 9.014, 12.346], [2.7, 6.997, 11.908], [10.131, 7.474, 11.46], [1.09, 7.083, 12.069], [3.565, 8.89, 8.033], [4.25, 2.17, 6.121], [3.279, 0.883, 12.689], [5.596, 0.641, 11.466], [6.896, 5.488, 24.03], [7.14, 3.068, 15.661], [4.184, 5.725, 24.13], [3.233, 8.211, 16.619], [6.008, 9.14, 18.515], [1.427, 7.556, 16.413], [3.544, 9.6, 15.114], [4.3, 1.822, 24.169], [8.208, 0.373, 24.172], [0.417, 2.472, 15.986], [0.315, 2.022, 21.985], [9.566, 8.99, 20.345], [8.448, 6.802, 16.643], [6.965, 7.415, 23.344], [1.402, 3.681, 22.561], [5.262, 7.438, 24.563], [10.482, 3.605, 24.149], [2.955, 0.752, 20.351], [5.267, 7.123, 20.118], [8.423, 9.105, 13.66], [0.016, 7.338, 20.992], [3.587, 2.55, 19.743], [8.301, 1.457, 21.832], [1.073, 0.766, 14.008], [9.558, 9.195, 23.965], [10.166, 3.606, 19.758], [3.931, 5.6, 20.467], [9.265, 4.123, 17.048], [9.458, 1.695, 20.146], [8.024, 8.173, 24.736], [8.311, 6.298, 22.199], [9.174, 5.225, 23.724], [5.691, 2.072, 22.736], [6.427, 3.679, 19.294], [2.714, 2.231, 23.088], [4.894, 5.512, 22.315], [4.339, 4.421, 18.576], [2.33, 5.137, 23.567], [2.979, 0.114, 24.329], [8.483, 9.128, 22.255], [6.386, 3.993, 22.582], [3.879, 3.184, 15.821], [2.634, 6.817, 21.184], [2.237, 2.267, 18.342], [10.257, 6.885, 24.21], [4.173, 9.052, 23.799], [6.762, 0.567, 18.507], [10.218, 7.56, 17.333], [4.631, 3.772, 24.644], [5.492, 0.132, 24.29], [8.019, 3.412, 23.628], [0.453, 0.019, 20.627], [1.814, 0.152, 16.694], [0.45, 3.526, 17.81], [2.498, 3.985, 20.8], [9.385, 1.917, 23.506], [7.164, 5.382, 18.595], [0.206, 0.467, 24.117], [5.089, 3.696, 20.812], [8.059, 4.913, 15.779], [6.828, 0.232, 22.664], [1.604, 0.221, 18.774], [5.4, 8.174, 15.967], [2.877, 7.465, 24.025], [1.687, 0.335, 22.596], [7.554, 4.168, 20.954], [1.294, 6.942, 22.818], [5.799, 8.886, 22.396], [3.264, 9.466, 22.048], [0.034, 5.142, 22.145], [0.836, 8.911, 22.932], [3.123, 9.229, 18.49], [4.149, 6.75, 17.735], [6.406, 7.159, 17.635], [8.134, 3.791, 11.639], [4.534, 9.13, 20.266], [10.399, 1.405, 18.302], [6.843, 1.32, 15.361], [3.586, 1.063, 15.357], [1.783, 2.993, 12.687], [5.456, 7.049, 14.034], [9.719, 9.15, 15.478], [9.702, 8.821, 12.246], [8.394, 10.443, 19.607], [9.003, 6.346, 11.775], [5.288, 1.988, 18.781], [5.374, 1.292, 14.174], [9.276, 5.714, 20.181], [3.075, 5.456, 12.37], [8.76, 4.904, 13.963], [8.515, 7.611, 19.252], [7.448, 7.578, 14.395], [5.455, 0.701, 16.622], [6.095, 5.573, 16.019], [0.057, 5.943, 18.507], [3.702, 4.902, 16.661], [10.254, 0.618, 15.891], [5.915, 0.174, 20.629], [0.16, 9.134, 18.477], [7.982, 0.554, 16.839]]}, "structure_after_r2SCAN": {"cell_angstrom": [10.5, 10.5, 30.0], "elements": "O O O Si O O Si Si O O O O O O Si O O Si Si O O O Si O O Si Si Si Si O O O Si Si O O O O O O O O O Si O Si O O O O O O Si Si Si O Si O Si O Si O O Si O Si Si O O O O O O O Hf Hf O O O Hf O O O Hf O Hf Hf O O O O Hf O Hf O O Hf O Hf O Hf O O Hf O Hf O O O O O O Hf O O O O Hf Hf Hf O O O O O Hf O Hf O O O Hf Hf Hf O O Hf O Hf O O O O O O Pa O Pa O Nb Pa O Pa O O O O O O Pa O O O O O O O Nb Pa O O O", "tags": "0101010001001100011110011111000000101000011100110011001110000000111100112121111221111222211111112111122221221222211122112221111212112112212211211111111111111111111111111111", "positions_angstrom": [[1.491, 1.993, 8.886], [2.419, 3.982, 10.362], [9.067, 2.102, 5.38], [1.715, 1.322, 12.596], [9.126, 8.83, 7.538], [4.349, 3.185, 12.061], [10.117, 4.784, 8.262], [3.852, 3.66, 6.549], [1.049, 8.034, 7.604], [5.137, 8.728, 10.19], [8.272, 7.332, 5.537], [5.706, 0.946, 8.107], [7.427, 2.346, 9.571], [0.228, 10.181, 9.046], [5.2, 6.271, 7.164], [8.322, 10.027, 5.342], [3.523, 3.583, 8.109], [0.52, 1.057, 9.816], [2.891, 3.938, 11.907], [2.169, 4.852, 16.938], [7.967, 2.429, 18.795], [2.605, 4.09, 5.637], [10.39, 8.672, 8.54], [1.244, 0.682, 11.213], [6.546, 5.719, 12.728], [8.702, 3.126, 10.266], [6.172, 9.698, 10.979], [8.096, 5.233, 12.442], [1.323, 4.971, 6.011], [8.034, 4.657, 5.734], [4.728, 7.453, 6.158], [4.507, 6.543, 8.611], [7.152, 0.854, 8.858], [3.943, 8.838, 6.453], [2.868, 7.46, 10.322], [4.949, 4.838, 6.459], [9.668, 4.411, 9.762], [9.481, 3.463, 7.558], [6.614, 1.457, 5.661], [8.233, 0.871, 7.639], [0.058, 4.29, 5.272], [7.311, 10.109, 9.867], [8.353, 0.638, 14.056], [4.021, 7.941, 9.299], [1.112, 4.947, 7.639], [1.286, 8.006, 5.992], [9.749, 1.891, 10.355], [3.719, 1.72, 10.085], [4.82, 10.1, 6.027], [6.773, 6.34, 7.425], [3.754, 6.43, 15.166], [10.201, 7.715, 9.821], [9.26, 3.594, 5.94], [5.319, 1.043, 6.517], [2.807, 2.82, 9.311], [3.791, 7.794, 12.746], [4.353, 1.62, 11.579], [9.29, 6.03, 7.622], [9.034, 8.709, 5.913], [0.013, 8.662, 5.264], [8.076, 6.075, 6.541], [2.578, 8.879, 5.603], [1.52, 6.485, 5.514], [8.101, 0.973, 6.016], [6.745, 9.043, 12.343], [2.678, 6.996, 11.878], [10.128, 7.481, 11.424], [1.068, 7.089, 12.068], [3.565, 8.89, 8.033], [4.25, 2.17, 6.121], [3.316, 0.906, 12.67], [5.607, 0.664, 11.399], [7.061, 5.667, 23.774], [7.206, 3.205, 15.497], [4.349, 5.904, 23.874], [3.327, 8.323, 16.511], [6.101, 9.296, 18.367], [1.534, 7.683, 16.227], [3.744, 9.695, 15.001], [4.466, 2.002, 23.913], [8.373, 0.553, 23.916], [0.643, 2.537, 15.763], [0.474, 2.21, 21.722], [9.704, 9.129, 20.103], [8.483, 6.946, 16.497], [7.13, 7.595, 23.087], [1.567, 3.86, 22.305], [5.427, 7.617, 24.307], [10.647, 3.785, 23.893], [3.047, 0.943, 20.225], [5.557, 7.224, 19.834], [8.478, 9.164, 13.594], [0.192, 7.49, 20.732], [3.74, 2.693, 19.56], [8.453, 1.637, 21.584], [1.065, 0.692, 13.901], [9.723, 9.375, 23.709], [10.322, 3.755, 19.48], [4.105, 5.781, 20.169], [9.468, 4.253, 16.747], [9.602, 1.851, 19.902], [8.189, 8.353, 24.48], [8.476, 6.477, 21.943], [9.339, 5.404, 23.468], [5.856, 2.251, 22.48], [6.586, 3.8, 19.078], [2.88, 2.411, 22.832], [5.059, 5.691, 22.059], [4.586, 4.531, 18.345], [2.495, 5.317, 23.311], [3.144, 0.294, 24.073], [8.648, 9.308, 21.998], [6.551, 4.173, 22.326], [4.028, 3.298, 15.639], [2.914, 7.095, 20.91], [2.428, 2.357, 18.127], [10.422, 7.064, 23.953], [4.338, 9.231, 23.543], [6.896, 0.706, 18.293], [10.292, 7.744, 17.071], [4.796, 3.952, 24.388], [5.657, 0.312, 24.034], [8.184, 3.591, 23.372], [0.568, 0.179, 20.395], [1.959, 0.221, 16.522], [0.634, 3.645, 17.531], [2.662, 4.202, 20.531], [9.55, 2.096, 23.25], [7.428, 5.431, 18.338], [0.371, 0.647, 23.861], [5.243, 3.865, 20.59], [8.114, 5.058, 15.658], [6.993, 0.411, 22.408], [1.761, 0.368, 18.6], [5.532, 8.232, 15.931], [3.042, 7.645, 23.769], [1.852, 0.515, 22.34], [7.743, 4.311, 20.709], [1.459, 7.122, 22.562], [5.964, 9.066, 22.14], [3.425, 9.632, 21.812], [0.194, 5.311, 21.874], [1.001, 9.091, 22.676], [3.275, 9.403, 18.366], [4.166, 6.856, 17.69], [6.526, 7.26, 17.601], [8.106, 3.822, 11.608], [4.701, 9.258, 20.098], [10.55, 1.527, 18.06], [6.948, 1.462, 15.148], [3.7, 1.159, 15.234], [1.794, 2.968, 12.667], [5.518, 7.196, 13.949], [9.759, 9.198, 15.376], [9.72, 8.86, 12.171], [8.522, 10.582, 19.38], [8.96, 6.393, 11.69], [5.425, 2.106, 18.606], [5.462, 1.401, 14.002], [9.453, 5.83, 19.928], [3.025, 5.458, 12.358], [8.824, 4.978, 13.859], [8.618, 7.744, 19.047], [7.521, 7.617, 14.3], [5.573, 0.838, 16.424], [6.107, 5.662, 15.959], [0.153, 6.112, 18.254], [3.914, 5.019, 16.475], [10.364, 0.708, 15.779], [6.017, 0.346, 20.423], [0.274, 9.29, 18.239], [8.112, 0.721, 16.626]]}, "run_times": ["melt and quench of 2 cells with the learned potential PET-MAD, 64 runs (172 atoms): 2,257 to 5,533 s each on 4 vCPUs (AMD EPYC, Intel Xeon).", "r²SCAN relaxation, 128 runs (172 atoms): 308 to 2,374 s each on 16 vCPUs (AMD EPYC, Intel Xeon).", "HSE06 single point, 4 runs (172 atoms): 555 to 691 s each on 16 vCPUs (AMD EPYC)."]}